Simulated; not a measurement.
{"formula": "BAs", "space_group": "P6_3mc", "property": "Seebeck coefficient against doping and temperature", "of": {"carriers": "electrons"}, "method": {"name": "Boltzmann equation at a constant relaxation time, on r²SCAN's bands with spin–orbit coupling", "program": "The DFT code and BoltzTraP2 26.3.1", "known_error": "In our only tests with gaps over 1 eV in r²SCAN, on three oxides and TiCoSb, whose gaps reach 2.2 eV, it fell short of all 14 measured coefficients, typically by a third."}, "notes": ["BoltzTraP2 interpolated the bands from 304 k-points that symmetry leaves distinct, and misses further points near the edges by about 1 meV.", "Each mass is that of one parabolic band with as many electrons and the same conductivity or Seebeck coefficient.", "The values without an axis are for grains of all orientations side by side.", "While one sign of carrier conducts, the coefficient depends on how the relaxation time changes with energy, and not on its length. The second set of values has scattering in proportion to the density of states, which in doped crystals missed measurements by more, nearly always falling short, and sometimes had the wrong sign.", "Doping only moves the Fermi level in the static crystal's bands, which is crude at 10²¹ per cm³. Phonon drag and polarons are left out, and whether the crystal can be so doped or so heated isn't calculated.", "The remaining notes are on the crystal's structure and ground state.", "The gap in r²SCAN is typically 20 to 30% too narrow, by our tests."], "caution": "Some of these results are doubtful; see the notes after them.", "values": {"net_doping_per_cm3": [1e+18, 1e+19, 1e+20, 1e+21], "seebeck_coefficient_microvolt_per_K": {"300 K": [-524, -328, -149, -64], "600 K": [-632, -435, -247, -114], "900 K": [-704, -508, -315, -152]}, "seebeck_coefficient_with_scattering_by_density_of_states_microvolt_per_K": {"300 K": [-470, -275, -105, -16], "600 K": [-560, -362, -174, -52], "900 K": [-614, -422, -231, -89]}, "seebeck_coefficient_by_axis_microvolt_per_K": {"a": {"300 K": [-524, -328, -149, -64], "600 K": [-633, -436, -247, -112], "900 K": [-703, -506, -313, -149]}, "c": {"300 K": [-519, -322, -142, -71], "600 K": [-628, -431, -244, -139], "900 K": [-719, -525, -335, -190]}}, "conductivity_over_relaxation_time_1e18_per_ohm_m_s": {"300 K": [0.09, 0.9, 8.9, 81], "600 K": [0.087, 0.87, 8.6, 81], "900 K": [0.084, 0.84, 8.3, 80]}, "conductivity_over_relaxation_time_by_axis_1e18_per_ohm_m_s": {"a": {"300 K": [0.12, 1.2, 12, 110], "600 K": [0.12, 1.2, 12, 110], "900 K": [0.12, 1.2, 11, 110]}, "c": {"300 K": [0.023, 0.23, 2.2, 17], "600 K": [0.021, 0.21, 2.0, 19], "900 K": [0.021, 0.2, 2.0, 21]}}, "undoped_seebeck_coefficient_microvolt_per_K": {"900 K": -181}, "undoped_seebeck_coefficient_with_scattering_by_density_of_states_microvolt_per_K": {"900 K": 473}, "undoped_seebeck_coefficient_by_axis_microvolt_per_K": {"a": {"900 K": -279}, "c": {"900 K": 333}}, "undoped_conductivity_over_relaxation_time_1e18_per_ohm_m_s": {"900 K": 0.0041}, "undoped_conductivity_over_relaxation_time_by_axis_1e18_per_ohm_m_s": {"a": {"900 K": 0.0052}, "c": {"900 K": 0.002}}, "undoped_carriers_of_each_sign_per_cm3": {"900 K": 2.7e+16}, "fermi_level_above_the_conduction_band_bottom_eV": {"300 K": [-0.09, -0.03, 0.05, 0.24], "600 K": [-0.24, -0.12, 0.01, 0.22], "900 K": [-0.42, -0.24, -0.05, 0.19]}, "conductivity_mass_in_electron_masses": {"300 K": [0.31, 0.31, 0.32, 0.35], "600 K": [0.32, 0.32, 0.33, 0.35], "900 K": [0.34, 0.34, 0.34, 0.35]}, "seebeck_mass_in_electron_masses": {"300 K": [1.3, 1.3, 1.3, 2.2], "600 K": [1.5, 1.5, 1.5, 2.1], "900 K": [1.7, 1.7, 1.8, 2.1]}, "highest_power_factor_over_relaxation_time_1e10_W_per_m_K2_s": {"300 K": 33, "600 K": 100, "900 K": 190}, "doping_at_that_power_factor_per_cm3": {"300 K": 1e+21, "600 K": 1e+21, "900 K": 1e+21}, "seebeck_coefficient_at_that_power_factor_microvolt_per_K": {"300 K": -64, "600 K": -114, "900 K": -152}, "with_a_coefficient_of_at_least_100_microvolt_per_K": {"highest_power_factor_over_relaxation_time_1e10_W_per_m_K2_s": {"300 K": 20}, "doping_at_that_power_factor_per_cm3": {"300 K": 2e+20}, "seebeck_coefficient_at_that_power_factor_microvolt_per_K": {"300 K": -100}}, "gap_of_these_bands_eV": 1.26}, "structure": {"cell": {"a": 3.366, "c": 5.574}, "sites": [["B", "2b", "1/3", "2/3", 0], ["As", "2b", "1/3", "2/3", 0.3742]], "relaxed_in": "r²SCAN", "starting_structure": "a calculated one from the Alexandria database"}, "ground_state": {"method": "r²SCAN", "program": "dft", "energy_above_hull_meV_per_atom": 30, "magnetic_order": "none"}, "notes_on_the_results": {"notes": ["The bands have a gap of 1.26 eV, against a gap of 1.33 eV without spin–orbit coupling.", "Within 0.3 eV of their bottom, the conduction bands have minima at M (3 valleys) and at K (2 valleys, 0.23 eV higher). Valleys with a barrier of under 15 meV between them count as one.", "The undoped values hang on the gap, and the coefficient above all on the assumption that electrons and holes have the same relaxation time. At 900 K the two sets disagree even in its sign, so the bands alone don't settle it. At 900 K they hold only for a perfect crystal, since a real one's defects can outnumber so few carriers. At 300 and 600 K the gap is too wide for the sums to give them.", "The highest power factor is sought among the dopings of 10¹⁷ to 10²¹ per cm³ that give the coefficient the carriers' own sign, and leave the Fermi level within 0.5 eV of the gap. At 300, 600 and 900 K it is still rising at one of those limits. At 300 K its coefficient is under 100 μV/K in size, so the carriers' own conduction of heat would leave a poor thermoelectric.", "The remaining notes are on the crystal's structure and ground state.", "Another structure of this formula, a measured one (COD 9008833) in space group F-43m, lies 12 meV per atom below the crystal."]}, "run_times": {"this_property": ["r²SCAN+SOC single point with band energies, 3 runs (4 atoms, 196 k-points): from 8 s (bands at 135 k-points) to 9 s (bands at 145 k-points) on 4 vCPUs (AMD EPYC), summing to 26 s.", "BoltzTraP2, band interpolation and Boltzmann transport (4 atoms, 10 bands, 304 irreducible k-points): 11 s on 4 vCPUs (Intel Xeon).", "BoltzTraP2, band interpolation and search for valleys (4 atoms, 10 bands, 304 irreducible k-points): 6 s on 4 vCPUs (Intel Xeon).", "Together these used 2.9 vCPU-minutes."]}}